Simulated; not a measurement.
{"formula": "ErPO4", "space_group": "I4_1/amd", "property": "point defect", "of": {"defect": "S on O's site"}, "method": {"name": "DD-RSH-CAM supercell at one k-point, with the atoms held where r²SCAN left them after a search in PBEsol, and corrected for its size", "program": "VASP 6.6.1, with our DFT code for the band gap and the permittivities, and pydefect 0.10.1 for the correction"}, "notes": ["Charges from +4 to −2 were calculated, in a supercell of 72 atoms whose images lie 9.7 Å apart. There, at one mean-value k-point, away from Γ, VASP relaxed 30 defect structures with PBEsol, and then, with r²SCAN, the best at each charge that the defect held. A relaxation stops, often at its first step in the second functional, once it is predicted to gain under 4 meV more in the first or 8 meV in the second, and that gain is counted. One that runs out of steps may have up to 50 meV left. The size correction (after Kumagai and Oba) uses a static permittivity of 8.0 to 9.2 by axis.", "VASP then ran DD-RSH-CAM on seven of the defect's structures and on the perfect cell, with the atoms held. Those are the states that were stable in r²SCAN or might become so, and the hybrid hasn't tested any other charge. The valence-band top is the perfect cell's highest level, moved by r²SCAN's step from its k-point to the true top, and the gap of 10.1 eV is DD-RSH-CAM's by our DFT code. The 4f electrons of Er are held in the core, so any band edge, level or trapping that they would bring is left out. DD-RSH-CAM's share of exact exchange falls from 100% at short range to 32% at long range, which is the inverse of the crystal's electronic permittivity, and is half way between at 0.3 Å.", "No charge more positive than +4 was calculated, though it may reach one, so a level may be missing. An electron that might trap itself beside it wasn't sought. Only the nearest neighbours are listed, so longer bonds may be left out.", "The remaining notes are on the crystal's structure and ground state.", "Er is calculated as trivalent, with its 4f electrons held in the core, so their moment and levels are left out. Its PAW file is pslibrary's, regenerated with an added f projector that was set by agreement with VASP.", "The gap in r²SCAN is usually too narrow, but the 4f levels that are left out, above all Pr's and Tb's, can really lie inside a wide gap, and make the real one narrower still."], "caution": "Some of these results are doubtful; see the notes after them.", "structure": {"origin_choice": 2, "cell": {"a": 6.835, "c": 5.971}, "sites": [["Er", "4a", 0, 0.75, 0.125], ["P", "4b", 0, 0.25, 0.375], ["O", "16h", 0, 0.0741, 0.2138]], "relaxed_in": "r²SCAN", "starting_structure": "a measured one from the Crystallography Open Database"}, "values": {"host_band_gap_eV": 10.12, "stable_charges": [4, 2, 0, -2], "further_charges_may_be_stable": true, "transition_levels": [{"charges": "+4/+2", "above_valence_band_eV": 1.37, "below_conduction_band_eV": 8.75}, {"charges": "+2/0", "above_valence_band_eV": 2.94, "below_conduction_band_eV": 7.17}, {"charges": "0/-2", "above_valence_band_eV": 7.84, "below_conduction_band_eV": 2.27}]}, "ground_state": {"method": "r²SCAN", "program": "our DFT code", "energy_above_hull_meV_per_atom": 0, "magnetic_order_without_4f_moments": "none"}, "notes_on_the_results": {"notes": ["As the Fermi level rises through the gap, the defect's charge goes from +4 to +2, then 0, then −2. (+4/+2) lies 1.37 eV above the valence-band top and 8.75 eV below the conduction-band bottom. It takes more than one electron at once (negative U), and there the charge +3 lies 0.65 eV higher. (+2/0) lies 2.94 eV above the valence-band top and 7.17 eV below the conduction-band bottom. It takes more than one electron at once (negative U), and there the charge +1 lies 0.23 eV higher. (0/−2) lies 7.84 eV above the valence-band top and 2.27 eV below the conduction-band bottom. It takes more than one electron at once (negative U), and there the charge −1 lies 0.97 eV higher.", "Counting from the valence-band top, the study from r²SCAN's energies, in HSE06's gap of 8.1 eV, has (+4/+2) at 0.01 eV; (+2/+1) at 1.54 eV; (+1/0) at 1.57 eV; (0/−2) at 6.27 eV. That puts (+4/+2) 8.08 eV, (+2/+1) 6.54 eV, (+1/0) 6.52 eV and (0/−2) 1.82 eV below HSE06's conduction-band bottom.", "At a charge of 0, it has 1 P at 1.95 Å and 2 Er at 2.48 to 2.59 Å, where O had 1 P at 1.54 Å and 2 Er at 2.28 to 2.35 Å, and lies 0.4 Å off the site. At a charge of −2, it has 2 Er at 2.42 to 2.50 Å, 3 O at 2.76 to 2.83 Å and 1 P at 2.77 Å, where O had 1 P at 1.54 Å, 2 Er at 2.28 to 2.35 Å and 3 O at 2.40 to 2.57 Å, and lies 0.3 Å off the site, and one P atom has moved 1.3 Å away from the defect's site. At a charge of +2, it has 1 O at 1.70 Å, where O had 1 P at 1.54 Å and 2 Er at 2.28 to 2.35 Å (of which 2 Er are now 2.72 to 2.78 Å away and 1 P is now 2.10 Å away), and lies 1.0 Å off the site. At a charge of +4, it has 2 O at 1.63 Å, where O had 1 P at 1.54 Å and 2 Er at 2.28 to 2.35 Å (of which 2 Er are now 2.73 to 3.28 Å away and 1 P is now 2.30 Å away), and lies 1.3 Å off the site.", "At a charge of +4, DD-RSH-CAM leaves a force of 1.6 eV/Å, net of any in the perfect cell, on an atom, so that state might gain up to some tenths of an eV by relaxing.", "In the study in r²SCAN, the last hole at a charge of +4 is bound hardly more deeply, if at all, than one that traps itself in the perfect crystal, which gains 0.52 eV with its self-interaction avoided. So it may belong or pass to the host, and that charge may not be stable. In our tests on nine oxides of Zn, Cd or main-group metals, DD-RSH-CAM's gap was always wider than the measured one, by 0.7 eV on average. So this gap may be too wide, and levels may lie nearer one edge or both than is given.", "The remaining notes are on the crystal's structure and ground state.", "Learned potentials relaxed some other structures of this formula and put them higher, and DFT didn't calculate them, so one may still be lower."], "on_the_method": {"known_error": "This sort of defect wasn't checked systematically, but donors' levels deeper than 0.1 eV were 0.4 eV from measured ones on average, and anion vacancies' 0.2 eV."}}, "run_times": {"this_property": ["Our DFT code, r²SCAN DFPT permittivity and Born charges with their ground state (12 atoms, 4×4×4 k-mesh): 77 s on 4 vCPUs (Intel Xeon).", "Our DFT code, RPA@r²SCAN dielectric matrix at one q-point with its ground state (12 atoms, 4 k-points, 1,252 empty bands, 150 eV screening cutoff): 31 s on 16 vCPUs (Intel Xeon).", "Our DFT code, DD-RSH-CAM single point (12 atoms, 32 k-points): 11 s on 16 vCPUs (AMD EPYC).", "Our DFT code, DD-RSH-CAM's screened stand-in single point with band energies (12 atoms, 32 k-points, bands at 1 k-point): 20 s on 16 vCPUs (AMD EPYC).", "Our DFT code, r²SCAN single point (12 atoms, 4×4×4 k-mesh): 5 s on 4 vCPUs (Intel Xeon 6975P-C).", "Our DFT code, HSE06 single point with band energies (12 atoms, 32 k-points, bands at 1 k-point): 18 s on 16 vCPUs (AMD EPYC).", "Our DFT code, r²SCAN single point with band energies (12 atoms, 5×5×5 k-mesh, bands at 4 k-points): 6 s on 4 vCPUs (AMD EPYC).", "Our DFT code, r²SCAN DFPT Γ-point phonons, permittivity and Born charges with their ground state (12 atoms, 4×4×4 k-mesh): 47 s on 16 vCPUs (AMD EPYC).", "pydefect, finite-size charge corrections, 37 runs: 2 to 3 s each on 4 vCPUs (AMD EPYC), summing to 79 s.", "Its runs, timed or not, include those on the perfect crystal, and the semilocal search for the defect's structures."]}}